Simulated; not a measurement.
{"formula": "NaAc2NbO6", "space_group": "P2_1/c", "property": "relaxed structure and formation energy", "method": {"name": "r²SCAN", "program": "dft", "known_error": "On oxides and halides in our tests, it missed measured formation enthalpies by 0.07 eV per atom and volumes by 1% on average."}, "notes": ["A learned potential took the relaxation's first steps, and DFT finished it. No distortion of lower symmetry was looked for, except any that an order of spins or orbitals brings, so the crystal may be unstable against one.", "The values with spin–orbit coupling rest on a further run, with no atom moved. All the others leave it out.", "The hull is built from a list of measured and predicted phases of these elements, in the same method. Most of those were relaxed by a learned potential and then loosely by DFT, which in a few left the potential's cell as it was.", "In our tests the cohesive energies of 22 transition metals missed by 0.4 eV per atom on average, and a compound carries its elements' errors in proportion.", "A label such as O1 counts that element's sites, in the structure's order.", "The formation energy is relative to bcc Na, fcc Ac, bcc Nb and O₂ molecules.", "Our list of phases has no other structure of this formula, so none was compared.", "Actinium has no stable isotope, so this crystal is radioactive.", "In a wide-gap oxide of Ti, V, Nb, Ta, Mo or W, the gap in r²SCAN is typically 0 to 15% below the measured edge of absorption, by our tests."], "values": {"formation_energy_eV_per_atom": -3.268, "energy_above_hull_meV_per_atom": 0, "cohesive_energy_eV_per_atom": 6.43, "band_gap_eV": 4.05, "gap_is_direct": false, "least_direct_gap_eV": 4.17, "density_g_per_cm3": 7.6, "volume_Å3_per_atom": 14.55, "magnetic_order": "none", "formation_energy_with_spin_orbit_eV_per_atom": -3.265, "band_gap_with_spin_orbit_eV": 4.02, "least_direct_gap_with_spin_orbit_eV": 4.15, "dimensions_of_bonding": 3, "is_polar": false, "nearest_neighbours_Å": {"Nb–O": 1.99, "Na–O": 2.32, "Ac–O": 2.48}, "neighbours": {"Na": "6 O (2 at 2.32, 2 at 2.35 and 2 at 2.37 Å) [NaO₆ octahedron, angles 86 to 94°]", "Ac": "8 O at 2.48 to 2.97 Å [1 more O at 3.46 Å]", "Nb": "6 O (4 at 1.99 and 2 at 2.01 Å) [NbO₆ octahedron]", "O1": "1 Nb at 1.99 Å, 1 Na at 2.35 Å and 3 Ac (1 at 2.51, 1 at 2.82 and 1 at 2.87 Å)", "O2": "1 Nb at 2.01 Å, 1 Na at 2.37 Å and 3 Ac (1 at 2.52, 1 at 2.77 and 1 at 2.97 Å)", "O3": "1 Nb at 1.99 Å, 1 Na at 2.32 Å and 2 Ac at 2.48 and 2.56 Å"}, "shortest_distances_of_other_pairs_Å": {"Na–Ac": 3.39, "Ac–Nb": 3.41}, "lowest_mixture_of_other_formulas": [{"formula": "Ac3NbO7", "space_group": "Cmcm", "share_of_atoms": 0.733, "formation_energy_eV_per_atom": -3.528, "structure_is_by_analogy": true}, {"formula": "Na3NbO4", "space_group": "C2/m", "share_of_atoms": 0.267, "formation_energy_eV_per_atom": -2.438, "structure_is_from": "the Materials Project"}], "energy_above_that_mixture_meV_per_atom": -30}, "structure": {"cell": {"a": 5.828, "b": 6.034, "c": 10.093, "beta": 124.96}, "sites": [["Na", "2a", 0, 0, 0], ["Ac", "4e", 0.2369, 0.0527, 0.7478], ["Nb", "2d", 0.5, 0, 0.5], ["O", "4e", 0.1761, 0.18, 0.4549], ["O", "4e", 0.2672, 0.7253, 0.4437], ["O", "4e", 0.3671, 0.0379, 0.2702]], "relaxed_in": "r²SCAN", "before_relaxation": {"source": "a guess, made by putting other elements into another crystal's structure, and relaxing or resizing it with learned potentials", "space_group": "P2_1/c", "cell": {"a": 5.779, "b": 6.022, "c": 10.004, "beta": 124.88}, "sites": [["Na", "2a", 0, 0, 0], ["Ac", "4e", 0.2363, 0.0537, 0.7479], ["Nb", "2d", 0.5, 0, 0.5], ["O", "4e", 0.1727, 0.1825, 0.4545], ["O", "4e", 0.2635, 0.7251, 0.4435], ["O", "4e", 0.3665, 0.0389, 0.2679]]}}, "notes_on_the_results": {"notes": ["Through its 6 O, Na shares faces with 2 Ac, edges with 4 Ac, and corners with 2 Ac and 6 Nb. Through its 8 O, Ac shares faces with 1 Na and 1 Nb, edges with 2 Na, 4 Ac and 2 Nb, and corners with 1 Na, 6 Ac and 1 Nb. Through its 6 O, Nb shares faces with 2 Ac, edges with 4 Ac, and corners with 6 Na and 2 Ac.", "The relaxed crystal is itself among the listed phases, one built by analogy with a form of NaLa₂TaO₆.", "No moments survive from a start with parallel spins.", "The band gap is indirect, from the zone-boundary point k = (0, 0.5, 0) to Γ. The least direct gap lies at a point near k = (0.2, 0, −0.2). Here k is in the reciprocal axes of the conventional cell."]}, "run_times": {"relaxation_and_ground_state": ["The learned potential PET-MAD, first guess at the structure, which DFT may not use (20 atoms): 12 s on 4 vCPUs (AMD EPYC).", "r²SCAN single point, 2 runs (20 atoms): 9 s (24 k-points) and 33 s (36 k-points, spin-polarised) on 4 vCPUs (AMD EPYC).", "r²SCAN single point (20 atoms, 140 k-points): 18 s on 16 vCPUs (Intel Xeon).", "r²SCAN relaxation (20 atoms, 36 k-points, 7 steps): 26 s on 16 vCPUs (AMD EPYC).", "r²SCAN single point with band energies, 2 runs (20 atoms, 36 k-points): 7 s (bands at 30 k-points) and 11 s (bands at 96 k-points) on 16 vCPUs (AMD EPYC).", "r²SCAN single point with band energies (20 atoms, 36 k-points, bands at 10 k-points): 16 s on 4 vCPUs (AMD EPYC).", "r²SCAN+SOC single point with band energies (20 atoms, 24 k-points, bands at 16 k-points): 82 s on 16 vCPUs (Intel Xeon).", "Together these used 43 vCPU-minutes."]}}